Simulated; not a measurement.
{"formula": "SrTaO2N", "space_group": "I4/mcm", "property": "Raman spectrum", "method": {"name": "harmonic modes at Γ, from force constants, Born charges and Raman tensors by perturbation theory in r²SCAN, with Placzek's formula for a powder's areas at 532 nm and 300 K, off resonance", "program": "The DFT code, with our own scripts for the modes, their symmetries and their areas", "known_error": "In our tests on 40 insulators, half of 110 measured Raman lines were met within 1.4%, and nine in ten within 7%; none of those crystals had an imaginary mode at Γ."}, "notes": ["Strongest means of largest area. Widths aren't calculated, and a narrow line may stand taller.", "Only a few kinds of bond are examined in naming a mode's motion, so it may also stretch others.", "The values leave out spin–orbit coupling.", "The remaining notes are on the crystal's structure and ground state.", "A real form can lie above another if it is made at high pressure or temperature. DFT can also misrank two forms, as r²SCAN puts rutile above anatase, and hcp Co above bcc.", "The gap in r²SCAN is typically 20 to 30% too narrow, by our tests."], "caution": "Some of these results are doubtful; see the notes after them.", "values": {"lines_allowed_by_symmetry": 7, "strongest_line_cm-1": null, "strongest_line_percent_of_area": null, "strongest_line_efficiency_1e-9_per_cm_per_sr": null, "total_efficiency_1e-9_per_cm_per_sr": null, "lines": [{"frequency_cm-1": 138, "symmetry": "Eg", "area_percent_of_strongest": null, "kinetic_energy_and_motion": "Sr 75%"}, {"frequency_cm-1": 159, "symmetry": "B2g", "area_percent_of_strongest": null, "kinetic_energy_and_motion": "Sr 100%"}, {"frequency_cm-1": 163, "symmetry": "Eg", "area_percent_of_strongest": null, "kinetic_energy_and_motion": "O 42%, N 33%, Sr 25%"}, {"frequency_cm-1": 229, "symmetry": "A1g", "area_percent_of_strongest": null, "kinetic_energy_and_motion": "O 100%"}, {"frequency_cm-1": 425, "symmetry": "B2g", "area_percent_of_strongest": null, "kinetic_energy_and_motion": "O 100%"}, {"frequency_cm-1": 481, "symmetry": "Eg", "area_percent_of_strongest": null, "kinetic_energy_and_motion": "N 54%, O 46%"}, {"frequency_cm-1": 581, "symmetry": "B1g", "area_percent_of_strongest": null, "kinetic_energy_and_motion": "O 100%; stretches Ta–O"}], "optical_modes_by_where_symmetry_allows_them": {"Raman": "A1g + B1g + 2B2g + 3Eg", "infrared": "3A2u + 5Eu", "neither Raman nor infrared": "A1u + 2A2g + B1u"}, "mean_electronic_permittivity": 7.28}, "structure": {"cell": {"a": 5.621, "c": 8.191}, "sites": [["Sr", "4b", 0, 0.5, 0.25], ["Ta", "4c", 0, 0, 0], ["O", "8h", 0.2026, 0.7026, 0], ["N", "4a", 0, 0, 0.25]], "relaxed_in": "r²SCAN", "starting_structure": "a calculated one from the Materials Project"}, "ground_state": {"method": "r²SCAN", "program": "dft", "energy_above_hull_meV_per_atom": 48, "magnetic_order": "none"}, "notes_on_the_results": {"notes": ["By the unsettled areas, the line of largest area, at 229 cm⁻¹ and of symmetry A1g, has an efficiency of 109 × 10⁻⁹ per cm and steradian, and 32% of the area of all the lines. Together, they have 345 × 10⁻⁹ per cm and steradian.", "No strongest line or area counts as a value, since the structure is unstable as calculated.", "In the vibration at 229 cm⁻¹, with the largest move of an atom taken as 0.1 Å, the first-order changes of length include +0.02 Å for Ta–O (2.02 Å long) and −0.06 Å for Sr–O (2.61 Å long).", "With a least direct gap of only 1.20 eV in r²SCAN, the Raman strengths are rough, and in our test a gap of 1.2 eV gave ZnO the wrong strongest line. They grow fast as a gap narrows, so any error in the gap shows in them, and a laser of 2.33 eV that is near the real gap, or above it, gives other strengths, by resonance.", "An imaginary frequency means that in r²SCAN the crystal would distort along that vibration. Moving the atoms along the vibration at 256i cm⁻¹ would lower the space group to I4cm.", "An imaginary mode, A2u at 256i cm⁻¹, isn't Raman-active, and so isn't among the lines.", "Its harmonic spectrum, by frozen waves, has a mode of 256i cm⁻¹ at Γ, so the crystal may distort at 0 K, and all of this is for the undistorted structure.", "The remaining notes are on the crystal's structure and ground state.", "The crystal lies 48 meV per atom above another structure of this formula, one from the Materials Project in space group Pmc2_1."]}, "run_times": {"this_property": ["r²SCAN DFPT Γ-point phonons, permittivity and Born charges with their ground state (10 atoms, 200 k-points, 8×8×8 k-mesh for the density and further k-points of its own for the field's response): 44 s on 16 vCPUs (AMD EPYC).", "r²SCAN DFPT Raman tensors and χ⁽²⁾ with their ground state (10 atoms, 4×4×4 k-mesh, 9×9×9 k-mesh for the density and further k-points of its own for the field's response): 3.6 min on 16 vCPUs (Intel Xeon).", "Together these used 70 vCPU-minutes."]}}